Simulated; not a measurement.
{"formula": "MnTi(SO4)3", "space_group": "R3c", "property": "infrared spectrum", "method": {"name": "r²SCAN+U (U = 1.7 eV on Mn and 1.4 eV on Ti), from the harmonic vibrations at Γ and the Born charges, with those charges from Berry phases, and with the electronic permittivity in HSE06", "program": "dft", "known_error": "In our tests of r²SCAN on 200 measured infrared and Raman lines of 41 crystals, half of the frequencies were within 1.6% and nine in ten within 7%, soft ones worst, but no intensity was compared with a measurement; none of those tests was on a magnet."}, "notes": ["In our tests HSE06's electronic permittivity was 5% below the measured one in MnO, and 7 to 25% below PBEsol+U's in four oxides.", "By symmetry, the optical modes are 16A1 + 33E, seen in both Raman and infrared spectra; and 17A2, seen in neither.", "Only a few kinds of bond are examined in naming a mode's motion, so it may also stretch others.", "The lines are at their harmonic, transverse frequencies. Stability away from Γ wasn't calculated. Intensities are areas, averaged over directions and for a mole of the formula as it's written. A relative one has the largest as 100, and is null where symmetry forbids the line. Brackets give the direction of the field that is absorbed. Only the main shares of the kinetic energy are given.", "The remaining notes are on the crystal's structure and ground state.", "In our tests on oxides of divalent Mn or Ni, the gap in r²SCAN with a U was mostly too narrow, by up to 1.8 eV.", "r²SCAN+U can choose the wrong magnetic order, or give one to a crystal that really has none."], "caution": "Some of these results are doubtful; see the notes after them.", "values": {"infrared_active_lines": 49, "strongest_line_cm-1": 926, "its_intensity_km_per_mol": 4179, "total_intensity_km_per_mol": 21785, "highest_polar_longitudinal_frequency_cm-1": 1307, "lines": [{"frequency_cm-1": 71, "symmetry": "E (⊥ c)", "relative_intensity": 0, "raman_active": true, "kinetic_energy": "O 81%, S 16%"}, {"frequency_cm-1": 92, "symmetry": "A2", "relative_intensity": null, "raman_active": false, "kinetic_energy": "O 71%, Mn 24%", "motion": "turns SO₄ groups"}, {"frequency_cm-1": 95, "symmetry": "A1 (∥ c)", "relative_intensity": 0, "raman_active": true, "kinetic_energy": "O 59%, S 27%", "motion": "shifts SO₄ groups"}, {"frequency_cm-1": 96, "symmetry": "E (⊥ c)", "relative_intensity": 0, "raman_active": true, "kinetic_energy": "O 78%, Mn 17%", "motion": "turns SO₄ groups"}, {"frequency_cm-1": 117, "symmetry": "E (⊥ c)", "relative_intensity": 0, "raman_active": true, "kinetic_energy": "O 61%, Mn 17%"}, {"frequency_cm-1": 125, "symmetry": "E (⊥ c)", "relative_intensity": 0, "raman_active": true, "kinetic_energy": "O 75%", "motion": "turns SO₄ groups"}, {"frequency_cm-1": 125, "symmetry": "E (⊥ c)", "relative_intensity": 0, "raman_active": true, "kinetic_energy": "O 78%"}, {"frequency_cm-1": 126, "symmetry": "A1 (∥ c)", "relative_intensity": 0, "raman_active": true, "kinetic_energy": "O 73%", "motion": "turns SO₄ groups"}, {"frequency_cm-1": 129, "symmetry": "A2", "relative_intensity": null, "raman_active": false, "kinetic_energy": "O 62%, S 28%", "motion": "shifts SO₄ groups"}, {"frequency_cm-1": 141, "symmetry": "E (⊥ c)", "relative_intensity": 0, "raman_active": true, "kinetic_energy": "O 62%, Mn 19%, S 16%"}, {"frequency_cm-1": 155, "symmetry": "A1 (∥ c)", "relative_intensity": 1, "raman_active": true, "kinetic_energy": "O 60%, S 26%", "motion": "shifts SO₄ groups"}, {"frequency_cm-1": 162, "symmetry": "A2", "relative_intensity": null, "raman_active": false, "kinetic_energy": "O 87%", "motion": "turns SO₄ groups"}, {"frequency_cm-1": 165, "symmetry": "E (⊥ c)", "relative_intensity": 1, "raman_active": true, "kinetic_energy": "O 82%", "motion": "turns SO₄ groups"}, {"frequency_cm-1": 171, "symmetry": "E (⊥ c)", "relative_intensity": 0, "raman_active": true, "kinetic_energy": "O 82%", "motion": "turns SO₄ groups"}, {"frequency_cm-1": 191, "symmetry": "A1 (∥ c)", "relative_intensity": 0, "raman_active": true, "kinetic_energy": "O 92%", "motion": "turns SO₄ groups"}, {"frequency_cm-1": 194, "symmetry": "E (⊥ c)", "relative_intensity": 0, "raman_active": true, "kinetic_energy": "O 62%, S 19%, Mn 18%"}, {"frequency_cm-1": 202, "symmetry": "A2", "relative_intensity": null, "raman_active": false, "kinetic_energy": "O 86%", "motion": "turns SO₄ groups"}, {"frequency_cm-1": 204, "symmetry": "E (⊥ c)", "relative_intensity": 24, "raman_active": true, "kinetic_energy": "O 51%, Ti 40%"}, {"frequency_cm-1": 217, "symmetry": "A2", "relative_intensity": null, "raman_active": false, "kinetic_energy": "O 50%, Mn 45%"}, {"frequency_cm-1": 228, "symmetry": "A1 (∥ c)", "relative_intensity": 21, "raman_active": true, "kinetic_energy": "O 58%, Ti 28%"}, {"frequency_cm-1": 230, "symmetry": "E (⊥ c)", "relative_intensity": 1, "raman_active": true, "kinetic_energy": "O 50%, Mn 40%"}, {"frequency_cm-1": 240, "symmetry": "A2", "relative_intensity": null, "raman_active": false, "kinetic_energy": "O 65%, S 30%", "motion": "shifts SO₄ groups"}, {"frequency_cm-1": 252, "symmetry": "A1 (∥ c)", "relative_intensity": 1, "raman_active": true, "kinetic_energy": "O 60%, Mn 33%"}, {"frequency_cm-1": 254, "symmetry": "E (⊥ c)", "relative_intensity": 27, "raman_active": true, "kinetic_energy": "O 51%, Mn 33%"}, {"frequency_cm-1": 271, "symmetry": "E (⊥ c)", "relative_intensity": 3, "raman_active": true, "kinetic_energy": "O 89%"}, {"frequency_cm-1": 285, "symmetry": "A1 (∥ c)", "relative_intensity": 49, "raman_active": true, "kinetic_energy": "O 73%, Ti 24%", "motion": "stretches Ti–O"}, {"frequency_cm-1": 303, "symmetry": "E (⊥ c)", "relative_intensity": 27, "raman_active": true, "kinetic_energy": "O 71%, Ti 21%", "motion": "stretches Ti–O"}, {"frequency_cm-1": 330, "symmetry": "A2", "relative_intensity": null, "raman_active": false, "kinetic_energy": "Ti 59%, O 32%"}, {"frequency_cm-1": 334, "symmetry": "E (⊥ c)", "relative_intensity": 20, "raman_active": true, "kinetic_energy": "Ti 67%, O 31%"}, {"frequency_cm-1": 354, "symmetry": "A2", "relative_intensity": null, "raman_active": false, "kinetic_energy": "O 79%"}, {"frequency_cm-1": 411, "symmetry": "E (⊥ c)", "relative_intensity": 0, "raman_active": true, "kinetic_energy": "O 99%", "motion": "bends SO₄ groups"}, {"frequency_cm-1": 433, "symmetry": "E (⊥ c)", "relative_intensity": 0, "raman_active": true, "kinetic_energy": "O 97%", "motion": "bends SO₄ groups"}, {"frequency_cm-1": 444, "symmetry": "A1 (∥ c)", "relative_intensity": 0, "raman_active": true, "kinetic_energy": "O 100%", "motion": "bends SO₄ groups"}, {"frequency_cm-1": 448, "symmetry": "A2", "relative_intensity": null, "raman_active": false, "kinetic_energy": "O 91%", "motion": "bends SO₄ groups"}, {"frequency_cm-1": 449, "symmetry": "E (⊥ c)", "relative_intensity": 0, "raman_active": true, "kinetic_energy": "O 99%", "motion": "bends SO₄ groups"}, {"frequency_cm-1": 457, "symmetry": "E (⊥ c)", "relative_intensity": 2, "raman_active": true, "kinetic_energy": "O 94%", "motion": "bends SO₄ groups"}, {"frequency_cm-1": 463, "symmetry": "A1 (∥ c)", "relative_intensity": 0, "raman_active": true, "kinetic_energy": "O 97%", "motion": "bends SO₄ groups"}, {"frequency_cm-1": 471, "symmetry": "A2", "relative_intensity": null, "raman_active": false, "kinetic_energy": "O 88%", "motion": "bends SO₄ groups"}, {"frequency_cm-1": 566, "symmetry": "E (⊥ c)", "relative_intensity": 4, "raman_active": true, "kinetic_energy": "O 74%, S 26%", "motion": "bends SO₄ groups"}, {"frequency_cm-1": 573, "symmetry": "E (⊥ c)", "relative_intensity": 4, "raman_active": true, "kinetic_energy": "O 72%, S 26%", "motion": "bends SO₄ groups"}, {"frequency_cm-1": 580, "symmetry": "A1 (∥ c)", "relative_intensity": 0, "raman_active": true, "kinetic_energy": "O 75%, S 23%", "motion": "bends SO₄ groups"}, {"frequency_cm-1": 586, "symmetry": "A2", "relative_intensity": null, "raman_active": false, "kinetic_energy": "O 78%, S 22%", "motion": "bends SO₄ groups"}, {"frequency_cm-1": 598, "symmetry": "E (⊥ c)", "relative_intensity": 0, "raman_active": true, "kinetic_energy": "O 57%, S 43%", "motion": "bends SO₄ groups"}, {"frequency_cm-1": 617, "symmetry": "A2", "relative_intensity": null, "raman_active": false, "kinetic_energy": "O 65%, S 35%", "motion": "bends SO₄ groups"}, {"frequency_cm-1": 623, "symmetry": "E (⊥ c)", "relative_intensity": 1, "raman_active": true, "kinetic_energy": "O 64%, S 28%", "motion": "bends SO₄ groups"}, {"frequency_cm-1": 624, "symmetry": "A1 (∥ c)", "relative_intensity": 0, "raman_active": true, "kinetic_energy": "O 64%, S 27%", "motion": "bends SO₄ groups"}, {"frequency_cm-1": 644, "symmetry": "A1 (∥ c)", "relative_intensity": 1, "raman_active": true, "kinetic_energy": "O 69%, S 31%", "motion": "bends SO₄ groups"}, {"frequency_cm-1": 647, "symmetry": "E (⊥ c)", "relative_intensity": 0, "raman_active": true, "kinetic_energy": "O 72%, S 27%", "motion": "bends SO₄ groups"}, {"frequency_cm-1": 661, "symmetry": "E (⊥ c)", "relative_intensity": 2, "raman_active": true, "kinetic_energy": "O 69%, S 24%", "motion": "bends SO₄ groups"}, {"frequency_cm-1": 663, "symmetry": "A2", "relative_intensity": null, "raman_active": false, "kinetic_energy": "O 67%, S 25%", "motion": "bends SO₄ groups"}, {"frequency_cm-1": 907, "symmetry": "E (⊥ c)", "relative_intensity": 14, "raman_active": true, "kinetic_energy": "O 62%, S 37%", "motion": "stretches S–O antisymmetrically"}, {"frequency_cm-1": 917, "symmetry": "A1 (∥ c)", "relative_intensity": 88, "raman_active": true, "kinetic_energy": "O 53%, S 44%", "motion": "stretches S–O antisymmetrically"}, {"frequency_cm-1": 926, "symmetry": "E (⊥ c)", "relative_intensity": 100, "raman_active": true, "kinetic_energy": "O 57%, S 40%", "motion": "stretches S–O antisymmetrically"}, {"frequency_cm-1": 998, "symmetry": "E (⊥ c)", "relative_intensity": 7, "raman_active": true, "kinetic_energy": "O 86%", "motion": "stretches S–O"}, {"frequency_cm-1": 1006, "symmetry": "A2", "relative_intensity": null, "raman_active": false, "kinetic_energy": "O 88%", "motion": "stretches S–O"}, {"frequency_cm-1": 1015, "symmetry": "E (⊥ c)", "relative_intensity": 18, "raman_active": true, "kinetic_energy": "O 90%", "motion": "stretches S–O"}, {"frequency_cm-1": 1066, "symmetry": "A1 (∥ c)", "relative_intensity": 1, "raman_active": true, "kinetic_energy": "O 99%", "motion": "stretches S–O symmetrically"}, {"frequency_cm-1": 1145, "symmetry": "E (⊥ c)", "relative_intensity": 17, "raman_active": true, "kinetic_energy": "O 72%, S 27%", "motion": "stretches S–O"}, {"frequency_cm-1": 1154, "symmetry": "A2", "relative_intensity": null, "raman_active": false, "kinetic_energy": "O 70%, S 29%", "motion": "stretches S–O antisymmetrically"}, {"frequency_cm-1": 1158, "symmetry": "E (⊥ c)", "relative_intensity": 22, "raman_active": true, "kinetic_energy": "O 70%, S 30%", "motion": "stretches S–O antisymmetrically"}, {"frequency_cm-1": 1176, "symmetry": "A2", "relative_intensity": null, "raman_active": false, "kinetic_energy": "O 64%, S 36%", "motion": "stretches S–O antisymmetrically"}, {"frequency_cm-1": 1226, "symmetry": "A1 (∥ c)", "relative_intensity": 4, "raman_active": true, "kinetic_energy": "O 64%, S 36%", "motion": "stretches S–O antisymmetrically"}, {"frequency_cm-1": 1232, "symmetry": "E (⊥ c)", "relative_intensity": 12, "raman_active": true, "kinetic_energy": "O 56%, S 44%", "motion": "stretches S–O antisymmetrically"}, {"frequency_cm-1": 1257, "symmetry": "A1 (∥ c)", "relative_intensity": 22, "raman_active": true, "kinetic_energy": "O 56%, S 44%", "motion": "stretches S–O antisymmetrically"}, {"frequency_cm-1": 1263, "symmetry": "E (⊥ c)", "relative_intensity": 23, "raman_active": true, "kinetic_energy": "O 57%, S 43%", "motion": "stretches S–O antisymmetrically"}, {"frequency_cm-1": 1331, "symmetry": "A2", "relative_intensity": null, "raman_active": false, "kinetic_energy": "O 57%, S 43%", "motion": "stretches S–O antisymmetrically"}]}, "structure": {"cell": {"a": 8.246, "c": 23.972}, "sites": [["Mn", "6a", 0, 0, 0.0097], ["Ti", "6a", 0, 0, 0.2057], ["S", "18b", 0.054, 0.3718, 0.2761], ["O", "18b", 0.039, 0.2352, 0.9616], ["O", "18b", 0.0778, 0.229, 0.5675], ["O", "18b", 0.0808, 0.2175, 0.2531], ["O", "18b", 0.1873, 0.446, 0.3249]], "relaxed_in": "r²SCAN+U (U = 1.7 eV on Mn and 1.4 eV on Ti)", "starting_structure": "a guess, made by putting other elements into another crystal's structure, and relaxing or resizing it with learned potentials"}, "ground_state": {"method": "r²SCAN+U", "program": "dft", "energy_above_hull_meV_per_atom": 0, "magnetic_order": "antiferromagnetic"}, "notes_on_the_results": {"notes": ["The second strongest line, at 917 cm⁻¹, is 88% as strong as the strongest, so a small error could make them change places.", "The Born charges, as means over directions and each element's atoms, are 2.64 for Mn, 6.32 for Ti, 4.57 for S and −1.89 for O. A line's dipole needn't follow from the mean Born charges, since their principal values run from 3.37 to 6.45 for S and from −5.28 to −0.79 for O."]}, "run_times": {"this_property": ["r²SCAN+U finite-difference Γ-point phonons with their ground state (34 atoms, 50 k-points, spin-polarised): 26 min on 16 vCPUs (AMD EPYC).", "r²SCAN+U single point with Berry-phase polarisation, 35 runs (34 atoms, 4×4×4 k-mesh, spin-polarised): 21 to 62 s each on 16 vCPUs, summing to 29 min.", "HSE06 single point (34 atoms, 16 k-points, spin-polarised): 74 s on 16 vCPUs (AMD EPYC).", "HSE06 DFPT permittivity and Born charges with their ground state (34 atoms, 16 k-points, further k-points of its own for the field's response, spin-polarised): 6.7 min on 32 vCPUs (AMD EPYC).", "Together these used 19 vCPU-hours."]}}